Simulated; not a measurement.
{"formula": "C12H28O4P2PtS4", "space_group": "P-1", "property": "band gap under pressure", "method": {"name": "r²SCAN+rVV10, from cells of slightly less and more volume with the shape and atoms relaxed, at 0 K", "program": "dft", "known_error": "In our tests of r²SCAN on nine mostly stiff crystals without moments, the gap's dE/d ln V was on average 1.0 eV from the measured one and its dE/dP 7 meV per GPa, though a soft crystal's error per GPa can be many times that."}, "notes": ["Its molecules, chains or layers are only weakly bound to one another, so the modulus, and any slope per GPa, is rough.", "The slopes leave out spin–orbit coupling, which can change them.", "The remaining notes are on the crystal's structure and ground state.", "In a crystal of molecules, the gap in r²SCAN+rVV10 was typically 35 to 45% narrower than by G₀W₀ in our tests."], "caution": "Some of these results are doubtful; see the notes after them.", "structure": {"cell": {"a": 6.161, "b": 8.22, "c": 10.717, "alpha": 101.08, "beta": 95.54, "gamma": 96.51}, "sites": [["Pt", "1a", 0, 0, 0], ["H", "2i", 0.0104, 0.4235, 0.3135], ["H", "2i", 0.0234, 0.1691, 0.4894], ["H", "2i", 0.0528, 0.5941, 0.0862], ["H", "2i", 0.1102, 0.666, 0.8454], ["H", "2i", 0.1935, 0.4794, 0.7618], ["H", "2i", 0.1928, 0.3646, 0.5216], ["H", "2i", 0.221, 0.2043, 0.3026], ["H", "2i", 0.2794, 0.1979, 0.5883], ["H", "2i", 0.2732, 0.3521, 0.0708], ["H", "2i", 0.3636, 0.7907, 0.5152], ["H", "2i", 0.3994, 0.4366, 0.2289], ["H", "2i", 0.3761, 0.7994, 0.6831], ["H", "2i", 0.4419, 0.5499, 0.1062], ["H", "2i", 0.4351, 0.6182, 0.5794], ["C", "2i", 0.0538, 0.5481, 0.7774], ["C", "2i", 0.1229, 0.5536, 0.1711], ["C", "2i", 0.1937, 0.2294, 0.5038], ["C", "2i", 0.3085, 0.1748, 0.3876], ["C", "2i", 0.3218, 0.4681, 0.1423], ["C", "2i", 0.4511, 0.7548, 0.5969], ["P", "2i", 0.1812, 0.8815, 0.2344], ["O", "2i", 0.1998, 0.706, 0.2702], ["O", "2i", 0.2947, 0.9912, 0.3666], ["S", "2i", 0.1284, 0.0768, 0.8174], ["S", "2i", 0.3289, 0.92, 0.0809]], "relaxed_in": "r²SCAN+rVV10", "starting_structure": "a measured one from the Crystallography Open Database"}, "values": {"gap_slope_with_pressure_meV_per_GPa": 138, "gap_slope_with_log_volume_eV": -1.26, "least_direct_gap_slope_with_log_volume_eV": -0.8, "hydrostatic_bulk_modulus_GPa": 9.1}, "ground_state": {"method": "r²SCAN+rVV10", "program": "dft", "energy_above_hull_meV_per_atom": 72, "band_gap_eV": 2.71, "band_gap_with_spin_orbit_eV": 2.63, "magnetic_order": "none"}, "notes_on_the_results": {"notes": ["With 2% less and more volume (steps of 0.02 in ln V), and the shape and atoms relaxed, the pressure changes by +0.20 and −0.17 GPa, which is a bulk modulus of 9.1 GPa. Each 1% of volume changes a by 0.51%, b by 0.17% and c by 0.32%, and the angles too.", "The r²SCAN+rVV10 gap changes by +27 meV when squeezed and by −23 meV when stretched, so dE/d ln V is −1.26 eV and dE/dP is 138.2 meV per GPa.", "The least direct gap changes by +17 meV when squeezed and by −15 meV when stretched, so its dE/d ln V is −0.80 eV and its dE/dP is 87.4 meV per GPa.", "A slope of under 1 eV in the volume is within the method's error, so even its sign is unsure.", "The remaining notes are on the crystal's structure and ground state.", "Its volume ends 6% smaller than in the measured structure from which it began. The calculation leaves out thermal and zero-point expansion."]}, "run_times": {"this_property": ["r²SCAN+rVV10 relaxation in a fixed cell, 11 runs (51 atoms, 84 k-points): from 20 s to 68 s (both of those: 4 steps) on 16 vCPUs, summing to 8.1 min.", "r²SCAN+rVV10 single point with band energies, 3 runs (51 atoms, 24 k-points): from 9 s (bands at 37 k-points) to 19 s (bands at 80 k-points) on 16 vCPUs, summing to 39 s.", "Together these used 2.3 vCPU-hours."]}}